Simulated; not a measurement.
{"what": "The passage of one Ru atom through graphene with a divacancy whose 4 rim atoms are replaced by O.", "series": ["Metals through graphene with a divacancy whose 4 rim atoms are replaced by O (the metal changes)", "Ru through openings in graphene (the opening changes)"], "method": "Plane-wave PAW DFT in our DFT code, with a smooth cutoff about 540 eV, Gaussian smearing of 0.05 eV, a dipole correction and a search for lower electronic states at each minimum and top. Structures, and every value that names no other method, are from r²SCAN+rVV10 on a shifted 2×2 k-mesh, at its own lattice constant. The values of HSE06+rVV10, rev-vdW-DF2, RPBE are single points at those structures, and not their own minima or saddles. HSE06's rVV10 has our DFT code's own fitted damping. RPBE has no dispersion. Each value under energies includes the change that r²SCAN+rVV10 gave on a shifted 4×4 k-mesh. The periodic cell is neutral, with one guest, and the sheet free-standing, with no substrate, metal film or field. Energies are static, with no zero-point or thermal terms, and with collinear spin and no spin–orbit coupling.", "search": "The learned potential PET-MAD-S 1.6 proposed the structures: it dropped the atom on up to ten spots of each face (or of one, where they're alike) and put it at 16 random places in the sheet, all within 2.5 Å of the defect's middle, and relaxed 9 ways through, of which 1 had its minima relaxed in DFT. The minima and tops given here were then relaxed in r²SCAN+rVV10, with every atom free and the cell fixed, the tops by a climbing elastic band. The atom was also dropped into the widest channel in r²SCAN+rVV10 itself. The path is the lowest over all those hops, which may be joined through copies by symmetry. Hops that looked far lower than the highest weren't climbed. No path was tried on which the atom stays behind in place of one of the sheet's, so a lower route may exist.", "lab_check": "The barriers are unchecked, as we found no measured one for a metal's passage through a known opening. Against related measurements, mostly on supported sheets or bulk crystals, r²SCAN+rVV10 missed two of our marks. Taking a top under the free atom's energy plus 0.3 eV as passable, it gave 4 of 5 reported outcomes (3 of them inferred with DFT's help), but not the only one that was blocked, Au at bilayer silica. For K on graphene it gave a binding 46% (0.46 eV) stronger, and a height just over 7% lower, than those on graphite, against marks of 25% and 7%. It met our marks on 6 bond lengths in graphene's holes (1.2% off on average; 4 are EXAFS fits of N-doped carbon powders) and on adatoms' sites and magnetism (5 of 6 right, but not Co's site).", "known_errors": "The search can miss a lower path or minimum. A second one, with other random starts and twice the effort, moved 5 of 58 random cases' barriers by over 0.1 eV: one down by 0.4 eV (53%), and four up by 8 to 14%. Another learned potential led DFT to a barrier over 0.1 eV lower in 2 of 27 (by 4 to 5%), and to such a deeper minimum in 1 of 28 (by 7% of its binding). Cells about twice as large moved 10 barriers by 0.05 eV on average (1.5% of their mean, but 45% of the smallest), and their binding energies by up to 7%, though the cases that depend most on the k-mesh weren't among them. In 4 cases VASP, on the same structures, differed by up to 0.02 eV in the barrier (at most 8%) and up to 0.13 eV in the binding energy (29% of that one).", "definitions": "A minimum counts if the guest has pulled none of the sheet's atoms from its place and lies within 3.3 Å of the defect's axis, or else only where no other was found. A landing is the lowest such one that an atom dropped from that side relaxed into, which can lie within the sheet, or at which the proposed paths stopped at over 0.5 Å from the middle on that side, if the way from there has the same top. A barrier is the path's top over that landing, so it leaves out the energy to get away again afterwards. The binding energy is the free atom's and the empty sheet's, less that of the deepest minimum that counts, which needn't lie on the path. A height is over the sheet's middle plane, as that lies about the atom. The solid metal is hcp Ru.", "empty_sheet": {"cell": "C66O4", "unstrained_lattice_constant_A": 2.455, "faces_are_alike": true, "widest_straight_channel_radius_to_the_nuclei_A": 1.9, "buckling_A": 0.01, "cell_moment_muB": {"r²SCAN+rVV10": 0.0, "HSE06+rVV10": 0.0, "rev-vdW-DF2": 0.0, "RPBE": 0.0}, "work_function_of_the_upper_face_eV": 3.96, "about": "This is the lowest form that was found from starts near the plain cut. One whose atoms have hopped to other sites could be lower.", "largest_move_as_the_opening_relaxed_A": 0.1}, "free_atom_moment_muB": {"r²SCAN+rVV10": 4.0, "HSE06+rVV10": 4.0, "rev-vdW-DF2": 4.0, "RPBE": 4.0}, "outcome": "From above the atom relaxes as far as it does from below, so no barrier was found on the way in. What holds it back is the depth of its minimum. Another drop stopped further out, at a height of 1.4 Å and 1.5 eV higher in r²SCAN+rVV10, and the hop in from there wasn't climbed. In r²SCAN+rVV10 the opening holds the atom 0.6 eV more tightly than the perfect sheet does, so getting away costs more than passing. In its deepest minimum the guest has opened a bond of the sheet, and pushed one O 2.3 Å from its site. That minimum still counts, as each atom keeps at least half of its bonds.", "energies": {"barrier_from_above_eV": {"r²SCAN+rVV10": 0.0}, "binding_energy_eV": {"r²SCAN+rVV10": 2.04, "HSE06+rVV10": 1.54, "rev-vdW-DF2": 2.38, "RPBE": 1.41}, "deepest_minimum_over_the_solid_metal_eV": {"r²SCAN+rVV10": 4.64}, "deepest_minimum_over_an_adatom_on_the_perfect_sheet_eV": {"r²SCAN+rVV10": -0.6, "HSE06+rVV10": -0.18, "rev-vdW-DF2": -0.55, "RPBE": -0.49}}, "agreement": {"binding_energy": "The 4 functionals span 0.97 eV (48% of r²SCAN+rVV10's value), and agree on the sign."}, "landing_from_above": {"height_A": -0.4, "nearest_neighbours_A": {"C": [1.93, 2.01], "O": [1.95, 2.15]}, "guest_hirshfeld_moment_muB": 1.02, "guest_bader_charge_e": 0.87, "sheet_bonds_opened": ["C–O from 1.38 to 2.95 Å"], "largest_move_of_a_sheet_atom_A": 2.32, "cell_moment_muB": {"r²SCAN+rVV10": 2.0, "HSE06+rVV10": 2.0, "rev-vdW-DF2": 0.99, "RPBE": 1.06}, "work_function_of_the_upper_face_eV": 4.05}, "structures": {"about": "Cartesian positions in Å, from r²SCAN+rVV10, of the guest and of 24 of the sheet's atoms about its way.", "cell": [[14.728, 0.0, 0.0], [-7.364, 12.755, 0.0], [0.0, 0.0, 14.0]], "empty": ["C -1.78 2.49 0.00", "O -0.58 1.81 0.00", "C -1.82 3.88 0.00", "C 1.82 -3.88 0.00", "O 0.58 -1.81 0.00", "C 1.78 -2.49 0.00", "O 1.86 0.41 0.00", "C 3.04 -0.30 0.00", "C 0.63 2.48 0.00", "C 1.84 1.78 0.00", "C 0.63 3.90 0.00", "C 2.98 -1.72 0.00", "C 3.06 2.49 0.00", "C -4.27 -0.37 0.00", "C -3.07 -3.91 0.00", "C -4.30 -1.79 0.00", "C -3.06 -2.49 0.00", "C -3.04 0.30 0.00", "O -1.86 -0.41 0.00", "C -4.24 2.45 0.00", "C -2.98 1.72 0.00", "C -0.63 -3.90 0.00", "C -1.84 -1.78 0.00", "C -0.63 -2.48 0.00"], "landing_from_above": ["Ru -1.24 -0.01 -0.81", "C -1.86 2.58 0.18", "O -0.65 1.83 0.12", "C -1.84 3.95 0.24", "C 1.83 -3.90 0.01", "O 0.60 -1.90 -0.44", "C 1.81 -2.51 -0.16", "O 1.83 0.40 -0.02", "C 3.04 -0.30 -0.05", "C 0.60 2.49 0.12", "C 1.81 1.78 0.07", "C 0.60 3.91 0.17", "C 2.99 -1.72 -0.09", "C 3.04 2.50 0.09", "C -4.22 -0.31 -0.20", "C -3.07 -3.90 -0.15", "C -4.24 -1.75 -0.28", "C -3.06 -2.51 -0.40", "C -3.01 0.44 -0.19", "O -1.71 -1.40 -2.10", "C -4.29 2.52 0.17", "C -3.05 1.83 0.08", "C -0.60 -3.95 -0.08", "C -1.77 -1.94 -0.87", "C -0.57 -2.63 -0.41"]}, "run_times": ["relaxation with r²SCAN+rVV10 in our DFT code (2 atoms): 4 s on 8 vCPUs (AMD EPYC).", "starting structures, relaxed by the learned potential PET-MAD-S 1.6 (70 atoms): 58 s on 4 vCPUs (AMD EPYC).", "r²SCAN+rVV10 relaxations in our DFT code, with searches for lower electronic states, 8 runs (70 to 71 atoms): 95 to 269 s each on 16 vCPUs (AMD EPYC).", "a search for resting places and paths, by the learned potential PET-MAD-S 1.6 (71 atoms): 1,796 s on 8 vCPUs (AMD EPYC).", "single points in our DFT code, with searches for lower electronic states, by r²SCAN+rVV10, rev-vdW-DF2, RPBE, 3 runs (1 to 71 atoms): 51 to 404 s each on 16 vCPUs (AMD EPYC).", "HSE06+rVV10 single point in our DFT code, started from r²SCAN+rVV10's, with searches for lower electronic states, 3 runs (1 to 71 atoms): 14 to 39 s each on one H200.", "r²SCAN+rVV10 relaxation of the solid metal in our DFT code (2 atoms): 16 s on 8 vCPUs (AMD EPYC)."]}